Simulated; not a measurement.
{"formula": "NaRuH2Cl8", "space_group": "C2/m", "property": "magnetic ordering temperature, exchange couplings and magnons", "method": {"name": "r²SCAN+rVV10 fit to collinear orders' energies, with a classical Monte Carlo", "program": "The DFT code and UppASD 6.0.2", "known_error": "On insulators in our tests, it came within a quarter of the measured ordering temperature for 8 of 17, and was mostly too high."}, "notes": ["The couplings are from the energies of collinear orders, with the relaxed crystal held. 10 runs were made, in cells of up to 24 atoms. The k-meshes have 32 to 40 points.", "The magnons are from linear spin-wave theory without anisotropy.", "The Curie–Weiss temperature is much rougher than an ordering temperature, and can have the wrong sign where couplings compete.", "A coupling's neighbours are the number of such pairs that an atom of its first site has, on average.", "With the same couplings, quantum spins S would have mean-field and Curie–Weiss temperatures (S + 1)/S times as large as these classical ones.", "The remaining notes are on the crystal's structure and ground state.", "Without a U, the gap in r²SCAN+rVV10 of a compound with moments on an open d shell can be several times too narrow.", "r²SCAN+rVV10 can choose the wrong magnetic order, or give one to a crystal that really has none."], "caution": "The crystal's structure or ground state is in some doubt; see the notes after the results.", "structure": {"cell": {"a": 9.691, "b": 7.251, "c": 7.642, "beta": 92.69}, "sites": [["Na", "2a", 0, 0, 0], ["Ru", "2c", 0, 0, 0.5], ["H", "4i", 0.2808, 0, 0.8076], ["Cl", "4i", 0.2371, 0, 0.5076], ["Cl", "4i", 0.2905, 0, 0.9783], ["Cl", "8j", 0.0041, 0.2277, 0.7118]], "relaxed_in": "r²SCAN+rVV10", "starting_structure": "a calculated one from the Alexandria database"}, "values": {"neel_temperature_K": 39, "mean_field_temperature_K": 74, "curie_weiss_temperature_K": -91, "model_keeps_the_order": true, "magnon_bandwidth_meV": 14, "fastest_magnon_speed_km_per_s": 10, "slowest_magnon_speed_km_per_s": 2.2, "mean_spins_with_what_they_induce_μB": {"Ru": 3.0}, "chief_couplings": [{"pair": "Ru–Ru", "distance_Å": 6.05, "neighbours": 4, "spins": "opposed", "J_meV": -5.21}, {"pair": "Ru–Ru", "distance_Å": 7.25, "neighbours": 2, "spins": "parallel", "J_meV": -1.08}, {"pair": "Ru–Ru", "distance_Å": 7.64, "neighbours": 2, "spins": "opposed", "J_meV": -0.2}]}, "ground_state": {"method": "r²SCAN+rVV10", "program": "dft", "energy_above_hull_meV_per_atom": 7, "magnetic_order": "antiferromagnetic"}, "notes_on_the_results": {"notes": ["They are fitted to E = −Σ J e·e over pairs of unit vectors, so a positive J favours parallel spins. There are 3 couplings, out to 7.6 Å, which take in those of longer bonds. The fit misses the energies by 0.04 meV per spin, where those energies span 21 meV per spin.", "All of one atom's couplings add up to: Ru +19.1 meV. In such a sum each counts as positive where it favours this order. In the model, parallel spins lie 21 meV per spin above this order, with the structure held.", "In the model this order is stable against every small turn, so no spiral, canting or other order lies lower.", "The remaining notes are on the crystal's structure and ground state.", "The crystal's relaxation began in space group P-1 with 12 atoms in the primitive cell, and ended within 0.03 Å of the higher symmetry of space group C2/m.", "The ground state leaves out spin–orbit coupling, which is strong on Ru, and can change or remove the moments, and with them the order and any gap."]}, "run_times": {"this_property": ["r²SCAN+rVV10 single point, 10 runs (24 atoms, spin-polarised): from 8 s to 22 s (both of those: 36 k-points) on 16 vCPUs, summing to 2.4 min.", "UppASD, classical Heisenberg Monte Carlo temperature scan with the model's ground state and spin waves (2 spins and 8 couplings per cell, supercells of some thousands of spins): 16 s on 16 vCPUs (Intel Xeon).", "Together these used 43 vCPU-minutes."]}}